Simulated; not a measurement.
{"formula": "La3Mg7Ga4", "space_group": "C2/m", "property": "optical response and colour of a metal", "method": {"name": "r²SCAN", "program": "dft", "known_error": "In our tests on 21 metals, its reflectance near 633 nm missed the measured one by 4 percentage points in the median, but by 19 to 28 in copper, TiN and AuAl₂, and in an earlier test by 38 in VN."}, "notes": ["The spectrum is that of independent particles, without local fields or spin–orbit coupling. The free electrons' damping isn't calculated, but taken as 0.1 eV. The transitions between bands are smeared by 0.1 eV, and their lifetimes, which would smooth peaks and dips, are left out.", "A reflectance is a flat surface's at normal incidence, and the colour is that of its mirror reflection in daylight. They and ε are means over polarisations. The film is free-standing and has that mean ε, and the sunlight is AM1.5G. The sphere is far smaller than the wavelength, and a value for a range is a mean over photon energy.", "r²SCAN misplaces the f levels of La, so the transitions from or to them are unreliable.", "The lowest plasmon is taken as the first energy at which ε₁ rises through zero with an ε₂ under 2, or under 5 if that zero is sharp. The strongest peak of energy loss can lie far higher. Over 8 eV ε₁ often grazes zero, so the plasmon can be many eV wide, and another zero could have counted. Its energy hasn't been tested against measurement."], "structure": {"cell": {"a": 17.273, "b": 4.587, "c": 10.397, "beta": 125.7}, "sites": [["La", "2a", 0, 0, 0], ["La", "4i", 0.3015, 0, 0.2913], ["Mg", "2c", 0, 0, 0.5], ["Mg", "4i", 0.1637, 0, 0.4277], ["Mg", "4i", 0.3258, 0, 0.9822], ["Mg", "4i", 0.493, 0, 0.7016], ["Ga", "4i", 0.1248, 0, 0.8408], ["Ga", "4i", 0.347, 0, 0.7383]], "relaxed_in": "r²SCAN", "starting_structure": "a calculated one from the Alexandria database"}, "values": {"unscreened_plasma_energy_of_free_electrons_eV": 2.5, "least_unscreened_plasma_energy_over_polarisations_eV": 2.07, "polarisation_of_plasmon_and_onset": "in the direction in which the crystal conducts best", "lowest_plasmon_eV": 12.12, "interband_onset_eV": null, "reflectance_percent": {"450 nm": 59, "550 nm": 57, "633 nm": 58, "650 nm": 59}, "permittivity_at_633_nm": {"ε1": -4.1, "ε2": 21}, "interband_ε2": {"0.5 eV": 66, "0.75 eV": 43, "1 eV": 41, "1.25 eV": 36, "1.5 eV": 28, "2 eV": 21, "3 eV": 11, "5 eV": 5.8}, "plasmonic_quality_−ε1/ε2_at_633_nm": 0.19, "colour_CIELAB": {"L*": 80, "a*": 1, "b*": -1, "C*": 1}, "sunlight_absorbed_by_an_opaque_piece_percent": 39, "daylight_through_a_10_nm_film_percent": 23, "width_of_hyperbolic_range_eV": 0.0, "absorption_of_a_small_sphere_in_water_um2_per_um3": {"400 to 700 nm": 17, "700 to 1350 nm": 4.7}, "mean_interband_ε2_from_800_to_2500_nm": 41}, "ground_state": {"method": "r²SCAN", "program": "dft", "energy_above_hull_meV_per_atom": 19, "magnetic_order": "none"}, "notes_on_the_results": {"notes": ["The free electrons' plasma energy is 2.50 eV (3.0 along b, 2.3 nearly perpendicular to the ab plane and 2.1 at 3° from a). The plasmon is given for light polarised in the direction in which the crystal conducts best. That polarisation's ε₁ first rises through zero at 1.41 eV, but with an ε₂ of 27 that is too damped to count as a plasmon. The lowest zero that is sharp, or has little loss, is the plasmon at 12.12 eV.", "For light polarised in the direction in which the crystal conducts best, the ε₂ of the transitions between bands is already over 1 at 0.3 eV, the lowest energy that is looked at, so no onset is given. A clear window, in which it stays under 1 just above the plasmon, is looked for only where the plasmon lies under 5 eV.", "At 633 nm, depending on the polarisation, the reflectance runs from 55 to 61%, a contrast of 5 points by the unrounded values.", "The absorption of a small sphere of it in water has no strong, clear peak between 0.5 and 5 eV, but rises to 90 μm² per μm³ by 5 eV. The sphere's plasmon needs ε₁ near −3.5 and a small ε₂.", "From 0.3 eV, the lowest energy that is looked at, to 1.28 eV, ε₁ is negative for one polarisation and positive for another, and that is the widest of several such stretches. But to count as hyperbolic it has to be larger in size than ε₂ in both, and no such range is 0.05 eV wide. Within that stretch it comes nearest at 0.47 eV, where ε is −29 + 66i along b and 23 + 73i at 12° from c."]}, "run_times": {"this_property": ["r²SCAN single point with independent-particle optics (14 atoms, 200 k-points, 100-point k-mesh for the optics, 209 bands, k·p interpolation between the k-points): 67 s on 16 vCPUs (AMD EPYC)."]}}